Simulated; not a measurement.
{"formula": "BaMgAuGa2", "space_group": "Imm2", "property": "optical response and colour of a metal", "method": {"name": "r²SCAN", "program": "dft", "known_error": "In our tests on 21 metals, its reflectance near 633 nm missed the measured one by 4 percentage points in the median, but by 19 to 28 in copper, TiN and AuAl₂, and in an earlier test by 38 in VN."}, "notes": ["The spectrum is that of independent particles, without local fields or spin–orbit coupling. The free electrons' damping isn't calculated, but taken as 0.1 eV. The transitions between bands are smeared by 0.1 eV, and their lifetimes, which would smooth peaks and dips, are left out.", "A reflectance is a flat surface's at normal incidence, and the colour is that of its mirror reflection in daylight. They and ε are means over polarisations. The film is free-standing and has that mean ε, and the sunlight is AM1.5G. The sphere is far smaller than the wavelength, and a value for a range is a mean over photon energy. The dip is the lowest clear local minimum from 390 to 750 nm, and its place is only rough.", "r²SCAN puts the filled d bands of Au too high, so any transitions from them begin too low, in a true metal by some tenths of an eV.", "The lowest plasmon is taken as the first energy at which ε₁ rises through zero with an ε₂ under 2, or under 5 if that zero is sharp. The strongest peak of energy loss can lie far higher. Over 8 eV ε₁ often grazes zero, so the plasmon can be many eV wide, and another zero could have counted. Its energy hasn't been tested against measurement."], "structure": {"cell": {"a": 4.446, "b": 4.626, "c": 11.5}, "sites": [["Ba", "2a", 0, 0, 0], ["Mg", "2b", 0, 0.5, 0.2519], ["Au", "2a", 0, 0, 0.6177], ["Ga", "2a", 0, 0, 0.3828], ["Ga", "2b", 0, 0.5, 0.7517]], "relaxed_in": "r²SCAN", "starting_structure": "a calculated one from the Alexandria database"}, "values": {"unscreened_plasma_energy_of_free_electrons_eV": 4.34, "least_unscreened_plasma_energy_over_polarisations_eV": 4.13, "polarisation_of_plasmon_and_onset": "along c", "lowest_plasmon_eV": 11.1, "interband_onset_eV": null, "reflectance_percent": {"450 nm": 57, "550 nm": 62, "633 nm": 57, "650 nm": 54}, "permittivity_at_633_nm": {"ε1": 6.5, "ε2": 29}, "dip_in_reflectance": {"wavelength_nm": 700, "reflectance_percent": 51}, "interband_ε2": {"0.5 eV": 34, "0.75 eV": 28, "1 eV": 28, "1.25 eV": 24, "1.5 eV": 21, "2 eV": 31, "3 eV": 11, "5 eV": 5.7}, "colour_CIELAB": {"L*": 82, "a*": -3, "b*": 3, "C*": 5}, "sunlight_absorbed_by_an_opaque_piece_percent": 41, "daylight_through_a_10_nm_film_percent": 19, "width_of_hyperbolic_range_eV": 0.0, "absorption_of_a_small_sphere_in_water_um2_per_um3": {"400 to 700 nm": 16, "700 to 1350 nm": 5.8}, "mean_interband_ε2_from_800_to_2500_nm": 27}, "ground_state": {"method": "r²SCAN", "program": "dft", "energy_above_hull_meV_per_atom": 30, "magnetic_order": "none"}, "notes_on_the_results": {"notes": ["The free electrons' plasma energy is 4.34 eV (4.1 along a, 4.3 along b and 4.6 along c). The plasmon is given for light polarised along c, where the crystal conducts best. With the transitions between bands, the lowest plasmon lies at 11.10 eV, where that polarisation's ε₁ rises through zero and ε₂, with the free electrons' part, is 0.73.", "Up to 8 eV, the mean ε₂ of the transitions between bands has local peaks of 33 at 0.5 eV and 31 at 2.0 eV. For light polarised along c, the ε₂ of the transitions between bands is already over 1 at 0.3 eV, the lowest energy that is looked at, so no onset is given. A clear window, in which it stays under 1 just above the plasmon, is looked for only where the plasmon lies under 5 eV.", "At 633 nm, by axis, ε is 17 + 42i along a, 4.2 + 23i along b and −1.9 + 20i along c. Depending on the polarisation, it reflects 61% along a, 53% along b and 56% along c, a contrast of 8 points.", "The absorption of a small sphere of it in water has no strong, clear peak between 0.5 and 5 eV, but rises to 91 μm² per μm³ by 5 eV. The sphere's plasmon needs ε₁ near −3.5 and a small ε₂.", "From 0.91 eV to 2.06 eV, ε₁ is negative for one polarisation and positive for another. But to count as hyperbolic it has to be larger in size than ε₂ in both, and no such range is 0.05 eV wide. Within that stretch it comes nearest at 1.08 eV, where ε is 7.5 + 23i along a, 3.3 + 24i along b and −16 + 41i along c."]}, "run_times": {"this_property": ["r²SCAN single point with independent-particle optics (5 atoms, 480 k-points, 240-point k-mesh for the optics, 73 bands, k·p interpolation between the k-points): 66 s on 4 vCPUs (AMD EPYC)."]}}